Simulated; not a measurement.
{"formula": "InGa3N4", "space_group": "Cm", "property": "point defect", "of": {"defect": "interstitial N"}, "method": {"name": "HSE06 supercell at one k-point, with the atoms held where r²SCAN left them after a search in PBEsol, and corrected for its size", "program": "VASP 6.6.1, with our DFT code for the band gap and the permittivities, and pydefect 0.10.1 for the correction", "known_error": "This sort of defect wasn't checked systematically, but donors' levels deeper than 0.1 eV were 0.3 eV from measured ones on average, and anion vacancies' 0.5 eV."}, "notes": ["Charges from +3 to −3 were calculated, in a supercell of 72 atoms whose images lie 9.8 Å apart. There, at one mean-value k-point, away from Γ, VASP relaxed 24 defect structures with PBEsol, and then, with r²SCAN, the best at each charge that the defect held. A relaxation stops, often at its first step in the second functional, once it is predicted to gain under 4 meV more in the first or 8 meV in the second, and that gain is counted. One that runs out of steps may have up to 50 meV left. The size correction (after Kumagai and Oba) uses a static permittivity of 10.6 to 11.5 by axis.", "Each charge's spin was chosen in PBEsol, at a k-point that splits degenerate levels, so a higher one may be the true one. Only its likeliest places were calculated, so a lower one may have been missed. Only the nearest neighbours are listed, so longer bonds may be left out.", "The remaining notes are on the crystal's structure and ground state.", "The gap in r²SCAN is typically 20 to 30% too narrow, by our tests."], "caution": "Some of these results are doubtful; see the notes after them.", "values": {"host_band_gap_eV": 2.18, "stable_charges": [3, 2, 1, 0], "transition_levels": [{"charges": "+3/+2", "above_valence_band_eV": 0.01, "below_conduction_band_eV": 2.18}, {"charges": "+2/+1", "above_valence_band_eV": 0.32, "below_conduction_band_eV": 1.86}, {"charges": "+1/0", "above_valence_band_eV": 1.74, "below_conduction_band_eV": 0.44}]}, "structure": {"cell": {"a": 12.063, "b": 3.266, "c": 5.681, "beta": 117.8}, "sites": [["In", "2a", 0, 0, 0], ["Ga", "2a", 0.2459, 0, 0.5812], ["Ga", "2a", 0.4981, 0, 0.5038], ["Ga", "2a", 0.7542, 0, 0.0913], ["N", "2a", 0.1994, 0, 0.1997], ["N", "2a", 0.4265, 0, 0.7427], ["N", "2a", 0.6864, 0, 0.6925], ["N", "2a", 0.9374, 0, 0.2919]], "relaxed_in": "r²SCAN", "starting_structure": "an ordered model of a disordered alloy, made by putting other elements into a structure from the Materials Project or the Crystallography Open Database and relaxing it with the learned potential PET-OMat"}, "ground_state": {"method": "r²SCAN", "program": "our DFT code", "energy_above_hull_meV_per_atom": 55, "magnetic_order": "none"}, "notes_on_the_results": {"notes": ["VASP then ran HSE06 on five of the defect's structures and on the perfect cell, with the atoms held. Those are the states that were stable in r²SCAN or might become so, and the hybrid hasn't tested any other charge. The valence-band top is the perfect cell's highest level, moved by r²SCAN's step from its k-point to the true top, and the gap of 2.2 eV is HSE06's by our DFT code.", "As the Fermi level rises through the gap, the defect's charge goes from +3 to +2, then +1, then 0. (+3/+2) lies 0.01 eV above the valence-band top and 2.18 eV below the conduction-band bottom. (+2/+1) lies 0.32 eV above the valence-band top and 1.86 eV below the conduction-band bottom. (+1/0) lies 1.74 eV above the valence-band top and 0.44 eV below the conduction-band bottom. No negative state was found to be stable in the gap (though the crossing (0/−1) lies only 0.09 eV inside the conduction band).", "Counting from the valence-band top, the study from r²SCAN's energies, in the same gap, has (+2/+1) at 0.31 eV; (+1/0) at 1.74 eV.", "At a charge of 0, with one unpaired electron and 74% of the atoms' spin on two N, it has 1 N at 1.37 Å, and one N atom has moved 0.8 Å away from it. At a charge of +1, with two unpaired electrons and 76% of the atoms' spin on two N, it has 1 N at 1.30 Å. At a charge of +2, with one unpaired electron and 57% of the atoms' spin on one N, it has 1 N at 1.21 Å. At a charge of +3, it has 1 N at 1.13 Å, and 2 Ga atoms have moved 0.6 to 0.7 Å away from it.", "At a charge of +2, HSE06 leaves a force of 2.2 eV/Å, net of any in the perfect cell, on an atom, so that state might gain up to some tenths of an eV by relaxing.", "That near the valence-band top, and at so high a charge, (+3/+2) may not lie in the gap at all, given the error of the correction for the cell's size."]}, "run_times": {"this_property": ["Our DFT code, r²SCAN single point (8 atoms, 96 k-points): 4 s on 4 vCPUs (AMD EPYC).", "Our DFT code, HSE06 single point with band energies (8 atoms, 225 k-points, bands at 1 k-point): 77 s on 16 vCPUs (AMD EPYC).", "Our DFT code, r²SCAN single point with band energies (8 atoms, 225 k-points, bands at 4 k-points): 9 s on 4 vCPUs (AMD EPYC).", "Our DFT code, r²SCAN DFPT Γ-point phonons, permittivity and Born charges with their ground state (8 atoms, 240 k-points, 1,080-point k-mesh for the density and further k-points of its own for the field's response): 61 s on 16 vCPUs (AMD EPYC).", "pydefect, finite-size charge corrections, 32 runs: 2 to 3 s each on 4 vCPUs, summing to 73 s.", "Its runs, timed or not, include those on the perfect crystal, and the semilocal search for the defect's structures."]}}